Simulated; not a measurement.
{"formula": "Ba2NiMoO6", "space_group": "Fm-3m", "property": "barrier to an atom's migration", "of": {"atom": "O", "mechanism": "interstitial", "path": "the easiest"}, "method": {"name": "r²SCAN+U (U = 2.4 eV on Ni and 2.7 eV on Mo) in a supercell, on paths from nudged elastic bands in the learned potential PET-OMat", "program": "The DFT code, with UPET 0.3.1 and ASE 3.30 for the paths", "known_error": "For insulators' own interstitials we have compared only four barriers with measurements, and plain r²SCAN was 0.2 to 0.4 eV too low for F in three fluorites, and 0.06 for Ag in AgBr; the highest of those barriers is about 1.0 eV; none of those tests was on a magnet."}, "notes": ["The barrier is the least energy, above the lowest form of one isolated interstitial, at which the hops that were found join into an endless path. The energy to make the interstitial, its binding to other defects, and zero-point motion are left out.", "The supercell has 80 atoms and repeats every 11.4 Å, with the crystal's lattice held. The supercell is neutral, but its interstitial may pass charge to the crystal's bands, and a real one may be charged.", "The potential's own figures, the hops' lengths and the size corrections come from structures that the learned potential PET-OMat relaxed and DFT didn't. The potential was trained on PBE.", "Each energy has its own size correction, for the strain between the defect and its periodic copies, which the potential finds in a cell of 320 atoms.", "The search follows a limited number of forms and hops, and can miss a lower path.", "Fixed settings of the search for hops, unless a run says otherwise: BFGS relaxes the defect's forms to 0.015 eV/Å or for 150 steps, whichever comes first. Each hop is first relaxed halfway along, in up to 5 of the roomiest ways past the atoms in between. Only hops that may bear on a barrier, and a few more, get a band, by one of those ways. Another way gets one only if its middle lies below that band's top, so a lower way can be missed. A band starts with 5 to 9 images between its ends, and has springs of 1 eV/Å² and the improved tangent. FIRE moves it to 0.3 eV/Å or for 25 steps, and then, with its top image climbing and looser limits for the others, to 0.04 eV/Å or for 80 steps. A band that passes a resting place is split there. A top image that hasn't settled is then moved on its own, by BFGS. A hop is given up if its ends relax to other places, if over 0.12 eV/Å is left on its top image, or if an atom jumps over 2.2 Å between images. In a larger cell BFGS relaxes each form and saddle to 0.01 eV/Å or for 110 steps, with a saddle kept from moving along its unstable mode, or along its band if none is found. It counts as lost there if its fastest atom's distance to one of its 4 nearest neighbours changes by over 0.3 Å. Any band still running 120 minutes into the search is stopped, and so is any relaxation at 180 minutes.", "Fixed settings of the denser bands in PET-OMat: up to 12 hops that still have no saddle, and may decide the easiest path or the barrier that was asked for, get such bands from two starts, and keep the lower. Those have 7 to 35 images between their ends, whatever number the run has set, and springs of 5 eV/Å². FIRE moves them whole for up to 250 steps, and only then do their top images climb, by BFGS. They are given up 220 minutes into the search, and in this potential the search's other two limits on time are 180 minutes longer than usual.", "Fixed settings of DFT's correction of a hop: it takes up to 10 quasi-Newton steps, which start from the potential's force constants and move no atom over 0.2 Å. They end once the next is predicted to change the energy by under 0.02 eV, or 0.06 after the last that is allowed, and that change is added. A saddle whose first forces reach 0.15 eV/Å (rms) is also tested by a step off it, if any step is left.", "The remaining notes are on the crystal's structure and ground state.", "In our tests on oxides of divalent Mn or Ni, the gap in r²SCAN with a U was mostly too narrow, by up to 1.8 eV.", "r²SCAN+U can choose the wrong magnetic order, or give one to a crystal that really has none."], "structure": {"cell": {"a": 8.068}, "sites": [["Ba", "8c", 0.25, 0.25, 0.25], ["Ni", "4a", 0, 0, 0], ["Mo", "4b", 0.5, 0.5, 0.5], ["O", "24e", 0.2613, 0, 0]], "relaxed_in": "r²SCAN+U (U = 2.4 eV on Ni and 2.7 eV on Mo)", "starting_structure": "a measured one from the Crystallography Open Database"}, "values": {"barrier_eV": 1.11, "path_crosses_the_crystal": "in all three directions", "hops_calculated_in_DFT": [{"between": "form A and form B", "atoms_move_in_step": false, "atoms_move_by_Å": [2.7, 2.07], "saddle_above_the_lowest_form_eV": 1.11}, {"between": "form A and form A", "length_Å": 2.78, "saddle_above_the_lowest_form_eV": 1.11}, {"between": "form A and form B", "atoms_move_in_step": false, "atoms_move_by_Å": [2.27, 2.07], "saddle_above_the_lowest_form_eV": 1.19}, {"between": "form A and form B", "length_Å": 3.08, "saddle_above_the_lowest_form_eV": 1.2}, {"between": "form A and form A", "length_Å": 3.26, "saddle_above_the_lowest_form_eV": 1.2}, {"between": "form A and form A", "length_Å": 3.26, "saddle_above_the_lowest_form_eV": 1.2}, {"between": "form A and form B", "length_Å": 2.27, "direction": "along ⟨110⟩", "saddle_above_the_lowest_form_eV": 1.26}, {"between": "form A and form A", "length_Å": 3.26, "saddle_above_the_lowest_form_eV": 1.26}, {"between": "form A and form B", "length_Å": 3.08, "saddle_above_the_lowest_form_eV": 1.26}], "energy_above_the_lowest_form_eV": {"form A": 0.0, "form B": 0.02}, "neighbours_of_the_atom_that_moves_farthest": {"at_the_limiting_saddle": "1 Ni at 1.88 Å, 2 Ba at 2.49 Å and 2 O at 1.76 to 1.84 Å", "nearest_other_atom_there": "O at 2.72 Å", "nearest_Ni_there_had_they_not_moved": "1.60 Å", "nearest_Ni_when_it_is_on_its_lattice_site": "1 at 2.11 Å"}, "size_correction_in_the_barrier_eV": 0.01, "by_the_learned_potential_alone": {"barrier_eV": 0.97, "energies_along_the_limiting_hop_without_size_correction_eV": [0.01, 0.03, 0.12, 0.53, 0.62, 0.13, 0.03, 0.01, 0.07, 0.2, 0.26, 0.14, 0.03, 0.04, 0.16, 0.24, 0.14, 0.03, 0.05, 0.22, 0.79, 0.97, 0.45, 0.18, 0.04, 0.03, 0.14, 0.25, 0.19, 0.06, 0.01], "limiting_hop_bows_by_Å": 0.7}}, "ground_state": {"method": "r²SCAN+U", "program": "dft", "energy_above_hull_meV_per_atom": 0, "magnetic_order": "antiferromagnetic"}, "notes_on_the_results": {"notes": ["As the potential relaxes it, without DFT, the interstitial can rest in several forms. Form A is at (0.00, 0.08, 0.30), with 1 Mo at 1.99 Å and 1 O at 1.43 Å. Form B, which is 0.01 eV higher, is at (0.00, 0.30, 0.44), with 1 Ni at 1.90 Å and 1 O at 1.43 Å.", "For the lowest interstitial and the other form, DFT's energy is that of a structure which the potential relaxed and DFT didn't, since DFT's forces on it were already small. The path also needs 1 other kind of hop, with a lower saddle, which this calculation left to the potential. The path that was followed crosses the crystal in the ab plane. With other hops, which only the potential followed here and puts no higher than the limiting one, a path crosses the crystal in all three directions. As the potential relaxes it, form B has equivalent places 0.7 Å apart, which the search counts as one. No saddle was sought for the step between them, so if the path needs that step, the barrier may be higher.", "In the potential, and before any correction for the cell's size, the limiting hop has a resting place on the way, 0.96 eV below the saddle.", "The supercell's net moment is 0.0 μB with the interstitial at rest, and 0.0 at the saddle. Each was started from one pattern of spins, and other states of the spins or orbitals, which weren't searched, could shift the barrier.", "On the potential's interstitial and saddle, r²SCAN+U found forces of 0.08 eV/Å (rms). Relaxing the saddle in r²SCAN+U moved atoms by up to 0.05 Å. That took 2 steps for the saddle.", "Of 28 candidate hops, the potential has a finished band for 21. The search dropped 6 of the 28 beforehand, for lying over about 5 eV halfway or for sliding to another resting place. With no correction for the cell's size, it has the limiting hop's top at 0.97 eV. The lowest hops that this calculation left to the potential are one from form A to form B, of 0.73 Å, with its top at 0.26 eV; one from form B to form B, of 0.71 Å along ⟨110⟩, at 0.37 eV; one from form A to form A, of 0.73 Å, at 0.37 eV. Those with no finished band include one from form A to form B, of 0.73 Å, whose roughly relaxed middle lies at 0.01 eV.", "Joining hops into one network in all three directions takes 1.11 eV, by a calculation that rests partly on structures which only the potential relaxed.", "For such a defect a potential can be much farther from DFT than for a simple ion in a salt. To the potential this lattice is squeezed, with a mean pressure of 4.5 GPa, which can shift its own values. PET-OMat learned the oxides and fluorides of Mo and Ni with a Hubbard U. PET-OMat takes no spins as input, and learned mostly from parallel ones.", "In the supercell the potential has 0.96 eV for the saddle that limits its own easiest path, and on the same structures, with no atom moved, a second potential, MACE-MPA-0, has 1.02 eV."]}, "run_times": {"this_property": ["The learned potential PET-OMat, relaxations and nudged elastic bands for an interstitial's hops, then single points of the smaller cell in MACE-MPA-0 (81 atoms, at least 21 paths, minima and saddles relaxed again with 321 atoms): 4.0 h on 16 vCPUs (AMD EPYC).", "The learned potential PET-OMat, finite-difference Hessian to precondition DFT's steps, 11 runs (81 atoms): 38 to 81 s each on 4 vCPUs, summing to 10 min.", "r²SCAN+U single point, 29 runs (81 atoms, 1 k-point, spin-polarised): 49 s to 1.8 min each on 4 vCPUs, summing to 35 min.", "Together these used 67 vCPU-hours."]}}